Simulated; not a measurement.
{"step": "Al(C2H5)3F* → Al(C2H5)2F* + C2H5*", "face": "RuAl(100)", "about": "Part of a network of reactions for the thermal atomic layer deposition of RuAl on itself. The slab was cut from the crystal at rev-vdW-DF2's lattice (a = 2.993 Å), and is 8.8 Å thick, with its lowest 57% of atoms held and Al outermost. In rev-vdW-DF2 it had the lowest surface energy of 8 endings of 5 low-index faces that aren't polar, each in its smallest cell, at chemical potentials midway between those of the film's equilibria with its two neighbouring solids. In rev-vdW-DF2's tests of this slab with Cl, CO and an adatom, a finer k-mesh than the energies' moved an energy of adsorption by up to 0.02 eV (0.9%), a wider cell (where the site was the same) by 0.02 eV (0.9%), and more held layers by 0.02 eV (1.2%), where the percentages are of those energies' mean size.", "method": "Plane-wave PAW DFT in our DFT code. rev-vdW-DF2 made the structures and vibrations, from starts that learned potentials proposed, and r²SCAN+rVV10, optB88-vdW and RPBE are single points on those structures. optB88-vdW is close kin to rev-vdW-DF2, so their agreement shows little, and RPBE has no dispersion, so it binds large fragments too weakly. A star marks what is adsorbed. Each fragment is alone in its cell on a clean face, where a film that grows is crowded and rough. Energies are electronic, with no zero-point energy unless they say so. The slab is Al48Ru36, with its lowest 48 atoms held, in a cell of 1.07 nm² by 30 Å, with a dipole correction. Its k-mesh is 2×2 shifted for structures and 3×3 for energies, which are extrapolated from a Gaussian smearing of 0.2 eV. Each energy had a search for lower electronic states. rev-vdW-DF2's also tested for a magnet, and the other methods have spin only where it found one. Wavenumbers are with the slab held still, so by the reduced mass the stretch of a bond to one of its atoms is too low, by up to about half where that atom is much the lighter. Reactants and products are each at their lowest found, and apart, from runs that aren't among those timed here. Atoms count as bonded within 1.22 times the sum of their covalent radii plus 0.1 Å, and hollows of different stacking aren't told apart.", "search": "The learned potential PET-MAD began 18 scans and 40 guesses with the bonds half made, and refined the lowest, which it also tried at 24 other places. Another learned potential climbed from 32 copies of the lowest tops. DFT tried 1 of the lowest paths, and a lower one may exist. Moves between sites and conformers are taken to be faster than the step. One calculator jumped between all these structures, which is the likely cause of any warning on its trajectory's energy.", "known_errors": ["Against 15 barriers of small molecules on Ru, Rh, Ir and NiAl, derived from measurements (three are those of functionals that match molecular beams, one of them RPBE), the mean absolute error was 0.41 eV (46% of the mean size) in rev-vdW-DF2, 0.50 (55%) in r²SCAN+rVV10, 0.35 (39%) in optB88-vdW and 0.16 (18%) in RPBE. On average rev-vdW-DF2 put the 7 from the gas 0.56 eV (77%) too low, the 5 splittings on the surface 0.29 eV (31%) too low and the 3 recombinations 0.28 eV (22%) too high. In rev-vdW-DF2, 29 differences between them of over 0.2 eV (0.87 on average) were 58% off, and 86% had the right sign. So rev-vdW-DF2 missed our pass mark (0.2 eV and 25%, with differences under 50% off and 85% right in sign). RPBE met it. Trends between faces are barely tested. No measured case had a halogen, a precursor or a large ligand, or was on Mo or a silicide.", "In all 26 whole reactions that were checked against tabulated enthalpies (of metal halides, carbonyls and RuO₄), all four methods put the way from the gaseous precursor to the film too far uphill, by a mean 1.6 to 1.9 eV a molecule (47% to 57% of the mean size). Their spread doesn't show this error, and how it's shared among the steps is unknown.", "A random 162 steps were searched again on PET-MAD alone, about three times as hard and from another seed. In rev-vdW-DF2 its top was over 0.1 eV lower (about 14% of a typical barrier) in 24, and that much higher in 11. Only 10 of the lower ones were converged saddles that lead to the products, and those were at most 0.5 eV lower.", "As a test of the program alone, VASP made r²SCAN+rVV10 single points on the same structures for 1099 steps of smaller fragments without spin. Its barriers differed from our DFT code's by a mean 0.004 eV (0.6% of their mean size), and by at most 0.03."], "outcome": "On the lowest proposed path DFT found no saddle, and its start relaxed straight to the products. The top is no stationary point: DFT relaxed it with its reacting coordinates held where PET-MAD's path was highest, and with springs on any other bond within the adsorbate that was about to part.", "top_above_the_reactants_eV": {"rev-vdW-DF2": -0.08, "r²SCAN+rVV10": -0.16, "optB88-vdW": 0.05, "RPBE": 0.37, "range": "0.53 eV, 321% of their mean size (0.21 eV without RPBE)"}, "reaction_energy_eV": {"rev-vdW-DF2": -0.44, "r²SCAN+rVV10": -0.46, "optB88-vdW": -0.35, "RPBE": -0.31, "range": "0.15 eV, 38% of their mean size (0.11 eV without RPBE)", "signs": "agree"}, "rates": {"about": "By transition-state theory, at kT/h over the highest in free energy of the top and the two sides, with no tunnelling, diffusion or count of equivalent paths. Where two fragments meet, a constant is per site, and is to be multiplied by both coverages. The adsorbate's atoms vibrate harmonically on a rigid slab, with imaginary modes and those under 50 cm⁻¹ raised to that, which understates the entropy of what is loosely bound.", "°C": [200, 300, 400], "forward": {"rev-vdW-DF2_zero_point_change_to_the_top_eV": 0.05, "rev-vdW-DF2_prefactor_over_the_top_at_300_°C_per_s": "1.1e+10", "log10_rate_constant_per_s": {"rev-vdW-DF2": [10.4, 10.3, 10.2], "r²SCAN+rVV10": [11.3, 11.0, 10.8], "optB88-vdW": [9.0, 9.2, 9.3], "RPBE": [5.6, 6.3, 6.9], "range": [5.7, 4.7, 3.9], "range_without_RPBE": [2.3, 1.8, 1.5]}}, "backward": {"rev-vdW-DF2_zero_point_change_to_the_top_eV": 0.03, "rev-vdW-DF2_prefactor_over_the_top_at_300_°C_per_s": "8.1e+10", "log10_rate_constant_per_s": {"rev-vdW-DF2": [6.8, 7.5, 8.0], "r²SCAN+rVV10": [7.4, 8.0, 8.4], "optB88-vdW": [6.4, 7.1, 7.7], "RPBE": [3.4, 4.7, 5.6], "range": [4.0, 3.3, 2.8], "range_without_RPBE": [1.0, 0.9, 0.7]}}}, "in_rev-vdW-DF2": {"apart": {"Al(C2H5)3F*": "F to 1 Al", "Al(C2H5)2F*": "Al to 4 Al and 1 Ru; C to 1 Al; F to 1 Al", "C2H5*": "C to 1 Al"}, "along_the_path": {"top": {"eV_against_the_top_on_the_structures_mesh": 0.0, "parting_Al1–C16_Å": 2.37, "bonded": "Al to 4 Al and 1 Ru; C to 1 Al (×2); F to 1 Al"}, "after": {"eV_against_the_top_on_the_structures_mesh": 0.0, "parting_Al1–C16_Å": 3.18, "bonded": "Al to 4 Al and 1 Ru; C to 1 Al (×2); F to 1 Al"}}, "at_the_top": {"bonds_to_the_slab_Å": {"Al1–Ru(s)": [2.6], "Al1–Al(s)": [2.62, 2.75, 2.76, 2.76], "C2–Al(s)": [2.1], "C16–Al(s)": [2.15], "F23–Al(s)": [1.92]}, "own_bonds_Å": {"C2–C5": 1.53, "Al1–C9": 2.02, "C9–C12": 1.54, "Al1–C16": 2.37, "C16–C19": 1.53, "Al1–F23": 1.86}, "bader_charge_e": -1.21, "bader_charges_e": {"Al1": 2.13, "C2": -0.64, "C5": 0.02, "C9": -0.66, "C12": 0.04, "C16": -0.72, "C19": 0.02, "F23": -0.95}, "work_function_eV": {"clean": 3.36, "with_it": 3.42}, "d_band_centre_of_the_bonded_atoms_when_clean_eV": -1.24, "largest_move_of_a_slab_atom_Å": 0.35, "wavenumbers_cm-1": "62 69 87 100 121 137 144 159 166 171 182 190 220 227 266 276 286 289 296 350 383 406 433 524 551 567 641 877 881 916 928 934 946 968 982 984 1172 1172 1173 1214 1219 1229 1331 1340 1356 1377 1380 1402 1408 1426 1436 1443 1447 1457 2796 2862 2864 2889 2890 2894 2912 2917 2923 2925 2941 2973 2975 2991 2993", "structure_Å": "Al1 0.00 0.00 1.69; C2 -2.56 -0.25 2.34; H3 -1.73 -0.18 3.07; H4 -2.98 -1.25 2.56; C5 -3.56 0.83 2.78; H6 -3.14 1.84 2.65; H7 -4.51 0.79 2.20; H8 -3.86 0.73 3.83; C9 0.18 -1.65 2.85; H10 1.09 -2.21 2.54; H11 -0.67 -2.32 2.62; C12 0.24 -1.46 4.37; H13 1.09 -0.81 4.67; H14 -0.68 -0.99 4.76; H15 0.37 -2.42 4.90; C16 2.18 0.67 2.35; H17 1.40 0.78 3.14; H18 2.55 1.71 2.29; C19 3.26 -0.24 2.94; H20 2.98 -1.31 2.92; H21 4.20 -0.15 2.36; H22 3.51 0.02 3.98; F23 -0.47 1.77 2.02; Ru(s) -0.11 0.04 -0.91; Al(s) -0.56 2.23 0.16; Al(s) 2.10 0.51 0.20; Al(s) -2.32 -0.35 0.26; Al(s) 0.33 -2.16 0.00"}}, "notes": ["In rev-vdW-DF2, r²SCAN+rVV10 the top lies below the reactants or the products, so the barrier is only the rise to the higher of those."], "run_times": ["a search for a fragment's poses with the learned potential PET-MAD (107 atoms): 774 s on 16 vCPUs (Intel Xeon).", "a search for a step's saddles with the learned potential PET-MAD (107 atoms): 2,096 s on 16 vCPUs (Intel Xeon).", "rev-vdW-DF2 search for a saddle and its ends in our DFT code, with the learned potential PET-MAD choosing the steps, 2 runs (107 atoms): 632 to 677 s each on 16 vCPUs (AMD EPYC).", "rev-vdW-DF2 relaxation of a slab in our DFT code (84 atoms): 28 s on 16 vCPUs (AMD EPYC).", "rev-vdW-DF2 single point on a slab in our DFT code, with a search for lower electronic states, 3 runs (84 to 107 atoms): 17 to 245 s each on 16 vCPUs (AMD EPYC).", "r²SCAN+rVV10 single point on a slab in our DFT code, with a search for lower electronic states, 2 runs (84 to 107 atoms): 123 to 128 s each on 16 vCPUs (AMD EPYC).", "optB88-vdW single point on a slab in our DFT code, with a search for lower electronic states, 2 runs (84 to 107 atoms): 45 to 52 s each on 16 vCPUs (AMD EPYC).", "RPBE single point on a slab in our DFT code, with a search for lower electronic states, 2 runs (84 to 107 atoms): 26 to 39 s each on 16 vCPUs (AMD EPYC).", "searches for saddles and their ends with a learned potential, and not DFT (107 atoms): 44 s on one shared H100.", "rev-vdW-DF2 force constants of an adsorbate by finite differences in our DFT code, 4 runs (107 atoms): 552 to 1,455 s each on 16 vCPUs (AMD EPYC, Intel Xeon)."]}